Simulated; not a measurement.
{"formula": "RbAu2SbSe4", "space_group": "I222", "property": "Mössbauer parameters", "of": {"nucleus": "121Sb"}, "method": {"name": "r²SCAN+rVV10", "program": "dft", "known_error": "In our tests its isomer shifts missed 16 measured ones by 0.5 mm/s on average, and its quadrupole couplings missed 83 measured ones of various elements, three of them Sb's, by 10% in the median."}, "notes": ["The parameters are for atoms at rest. Velocities are for the γ ray of 37.13 keV. The coupling is eQVzz, for the ground level's tabulated quadrupole moment Q of −543 mb (Stone, IAEA, INDC(NDS)-0833, 2021).", "The isomer shift is against InSb, from the density at the nucleus by a straight line that is fitted to the measured shifts of 16 sites. In our tests that line put InSb itself at +0.47 mm/s, and not at zero. How well it ranks similar crystals hasn't been tested.", "Spin–orbit coupling is left out, which can move the gradients at and beside Au and Sb. In our tests it moved some heavy elements' by next to nothing, and Bi's in Bi₂Se₃ by over half.", "The remaining notes are on the crystal's structure and ground state.", "Without spin–orbit coupling, a narrow gap in r²SCAN+rVV10 of a compound of Sb, Te, Hg or Tl can be too wide as well as too narrow."], "structure": {"cell": {"a": 6.656, "b": 8.327, "c": 8.848}, "sites": [["Rb", "2a", 0, 0, 0], ["Au", "4j", 0, 0.5, 0.1707], ["Sb", "2c", 0, 0, 0.5], ["Se", "8k", 0.211, 0.1787, 0.333]], "relaxed_in": "r²SCAN+rVV10", "starting_structure": "a calculated one from the Alexandria database"}, "values": {"sites": {"Sb": {"isomer_shift_mm_per_s": 0.35, "quadrupole_coupling_mm_per_s": -0.56, "Vzz_1e21_V_per_m2": 1.28, "asymmetry": 0.59, "Vzz_axis": "along a"}}}, "ground_state": {"method": "r²SCAN+rVV10", "program": "dft", "energy_above_hull_meV_per_atom": 63, "magnetic_order": "none"}, "notes_on_the_results": {"notes": ["By Löwdin's projections, Sb's valence shell holds 1.49 s and 2.60 p electrons, of which the p orbital along the axis of Vzz holds 0.87 electrons, and the two across it 0.87 each on average. These counts move charge from anions to cations, so they compare only between sites with like neighbours, and to about 0.03 electron. In our tests an imbalance of under 0.2 electron followed the gradient poorly. In a few test crystals an s electron was worth about −19 mm/s of shift, and a p electron +1."]}, "run_times": {"this_property": ["r²SCAN+rVV10 single point with electric field gradients (8 atoms, 192 k-points): 42 s on 4 vCPUs (Intel Xeon).", "r²SCAN+rVV10 single point (8 atoms, 192 k-points): 44 s on 4 vCPUs (Intel Xeon).", "Together these used 5.7 vCPU-minutes."]}}